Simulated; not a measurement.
{"material": "amorphous Hf₁O₁.₂₂N₀.₅₂ on GaN", "family": "amorphous insulators on GaN and silicon carbide", "design": {"channel": "GaN", "host": "Hf", "guest": null, "share": 0.4, "nitrogen": 0.3}, "what": "one periodic stack of amorphous Hf₁O₁.₂₂N₀.₅₂ and GaN(0001), with two interfaces", "formula": "Ga120Hf40H18N144O53", "method": "Quenched from the melt with the learned potential PET-MAD, and partly relaxed in r²SCAN with the channel's inner planes held. The barriers use this stack's line-up, HSE06 edges for the channel, and dielectric-dependent PBE0 edges for the vibrating glass. The channel is two mirrored halves, whose backs are capped with hydrogen and face each other across a gap.", "check_against_measurements": {"summary": "Barriers for holes were compared with 18 photoemission values from three groups, mostly of simple oxides on GaN. A change of insulator within one group's values was 0.63 eV off, against 1.03 eV for predicting no change, but among the metal oxides alone it was hardly better than predicting no change. Barriers for electrons failed the same check (1.6 eV off, no better than no change), and oxynitrides, the interface's own dipole and the other properties are unchecked.", "properties": {"barrier for holes": {"bar": "missed, with an error in a change of 0.63 eV, where 0.5 was allowed and predicting no change gives 1.03", "least_change_taken_as_resolved": "0.65 eV"}}, "failed": {"barrier for electrons": "an error in a change of 1.63 eV, against a bar of 0.50 and 1.60 for predicting no change"}}, "caveats": ["The hybrid's gaps of these glasses can miss those of real films by about 2 eV either way. Silica's is 9.9 eV against a measured 8.9 (Afanas'ev and Stesmans, 2000), and MgO's barriers on GaN are 2.3 eV for holes and 0.1 for electrons, against a measured 1.2 and 2.8 (Supardan and colleagues, 2019)."], "caution": "Some of these results are doubtful; see the notes after them.", "against_photoemission": "This very pair wasn't compared. In the check's HfO₂ on GaN, the barrier for holes is 0.31 eV above the median of 2 series of measurements (whose values span 1.3 eV). Nitrogen moves the valence edge, and this design may miss by another amount.", "quench_ps": 13.8, "barriers_ev": {"electrons": 0.685, "holes": 0.473}, "r2scan_gap_at_one_k_point_ev": 2.172, "largest_force_left_ev_angstrom": 0.073, "structure_from_learned_potential": {"lattice_angstrom": [[9.567, 5.524, 0.0], [-9.567, 5.524, 0.0], [0.0, 0.0, 44.655]], "sites_fractional": [["Ga", 0.0064, 0.5101, 0.6278], ["Ga", 0.1718, 0.8404, 0.628], ["Ga", 0.0036, 0.0057, 0.6275], ["Ga", 0.1776, 0.3431, 0.6261], ["Ga", 0.3389, 0.6763, 0.6294], ["Ga", 0.3385, 0.1747, 0.629], ["Ga", 0.5076, 0.51, 0.6299], ["Ga", 0.6705, 0.8419, 0.6289], ["Ga", 0.507, 0.0066, 0.6282], ["Ga", 0.6718, 0.3424, 0.6273], ["Ga", 0.8373, 0.6738, 0.6299], ["Ga", 0.8394, 0.1737, 0.6244], ["N", 0.1727, 0.6754, 0.6136], ["N", 0.338, 0.008, 0.6147], ["N", 0.1712, 0.1721, 0.614], ["N", 0.3423, 0.5103, 0.614], ["N", 0.5055, 0.841, 0.6132], ["N", 0.5037, 0.3405, 0.6148], ["N", 0.6724, 0.6736, 0.6142], ["N", 0.8384, 0.0057, 0.6132], ["N", 0.6713, 0.1756, 0.6131], ["N", 0.8376, 0.5077, 0.6141], ["N", 0.004, 0.8382, 0.6143], ["N", 0.0092, 0.3429, 0.6133], ["Ga", 0.1681, 0.668, 0.5702], ["Ga", 0.3339, 0.0009, 0.5705], ["Ga", 0.1672, 0.1669, 0.57], ["Ga", 0.3355, 0.5024, 0.5703], ["Ga", 0.5007, 0.834, 0.5702], ["Ga", 0.5002, 0.3345, 0.5705], ["Ga", 0.6674, 0.6674, 0.5707], ["Ga", 0.8334, 0.9995, 0.5697], ["Ga", 0.6663, 0.1674, 0.5696], ["Ga", 0.834, 0.5014, 0.5702], ["Ga", 0.0002, 0.8331, 0.5703], ["Ga", 0.0017, 0.3352, 0.5696], ["N", 0.0, 0.5, 0.5558], ["N", 0.1667, 0.8333, 0.5558], ["N", 0.0, 0.0, 0.5558], ["N", 0.1667, 0.3333, 0.5558], ["N", 0.3333, 0.6667, 0.5558], ["N", 0.3333, 0.1667, 0.5558], ["N", 0.5, 0.5, 0.5558], ["N", 0.6667, 0.8333, 0.5558], ["N", 0.5, 0.0, 0.5558], ["N", 0.6667, 0.3333, 0.5558], ["N", 0.8333, 0.6667, 0.5558], ["N", 0.8333, 0.1667, 0.5558], ["Ga", 0.0, 0.5, 0.512], ["Ga", 0.1667, 0.8333, 0.512], ["Ga", 0.0, 0.0, 0.512], ["Ga", 0.1667, 0.3333, 0.512], ["Ga", 0.3333, 0.6667, 0.512], ["Ga", 0.3333, 0.1667, 0.512], ["Ga", 0.5, 0.5, 0.512], ["Ga", 0.6667, 0.8333, 0.512], ["Ga", 0.5, 0.0, 0.512], ["Ga", 0.6667, 0.3333, 0.512], ["Ga", 0.8333, 0.6667, 0.512], ["Ga", 0.8333, 0.1667, 0.512], ["N", 0.1667, 0.6667, 0.4977], ["N", 0.3333, 1.0, 0.4977], ["N", 0.1667, 0.1667, 0.4977], ["N", 0.3333, 0.5, 0.4977], ["N", 0.5, 0.8333, 0.4977], ["N", 0.5, 0.3333, 0.4977], ["N", 0.6667, 0.6667, 0.4977], ["N", 0.8333, 1.0, 0.4977], ["N", 0.6667, 0.1667, 0.4977], ["N", 0.8333, 0.5, 0.4977], ["N", 0.0, 0.8333, 0.4977], ["N", 1.0, 0.3333, 0.4977], ["Ga", 0.1667, 0.6667, 0.4538], ["Ga", 0.3333, 1.0, 0.4538], ["Ga", 0.1667, 0.1667, 0.4538], ["Ga", 0.3333, 0.5, 0.4538], ["Ga", 0.5, 0.8333, 0.4538], ["Ga", 0.5, 0.3333, 0.4538], ["Ga", 0.6667, 0.6667, 0.4538], ["Ga", 0.8333, 1.0, 0.4538], ["Ga", 0.6667, 0.1667, 0.4538], ["Ga", 0.8333, 0.5, 0.4538], ["Ga", 0.0, 0.8333, 0.4538], ["Ga", 1.0, 0.3333, 0.4538], ["N", 0.0, 0.5, 0.4395], ["N", 0.1667, 0.8333, 0.4395], ["N", 0.0, 0.0, 0.4395], ["N", 0.1667, 0.3333, 0.4395], ["N", 0.3333, 0.6667, 0.4395], ["N", 0.3333, 0.1667, 0.4395], ["N", 0.5, 0.5, 0.4395], ["N", 0.6667, 0.8333, 0.4395], ["N", 0.5, 0.0, 0.4395], ["N", 0.6667, 0.3333, 0.4395], ["N", 0.8333, 0.6667, 0.4395], ["N", 0.8333, 0.1667, 0.4395], ["Ga", 0.0, 0.5, 0.3957], ["Ga", 0.1667, 0.8333, 0.3957], ["Ga", 0.0, 0.0, 0.3957], ["Ga", 0.1667, 0.3333, 0.3957], ["Ga", 0.3333, 0.6667, 0.3957], ["Ga", 0.3333, 0.1667, 0.3957], ["Ga", 0.5, 0.5, 0.3957], ["Ga", 0.6667, 0.8333, 0.3957], ["Ga", 0.5, 0.0, 0.3957], ["Ga", 0.6667, 0.3333, 0.3957], ["Ga", 0.8333, 0.6667, 0.3957], ["Ga", 0.8333, 0.1667, 0.3957], ["N", 0.1667, 0.6667, 0.3813], ["N", 0.3333, 1.0, 0.3813], ["N", 0.1667, 0.1667, 0.3813], ["N", 0.3333, 0.5, 0.3813], ["N", 0.5, 0.8333, 0.3813], ["N", 0.5, 0.3333, 0.3813], ["N", 0.6667, 0.6667, 0.3813], ["N", 0.8333, 1.0, 0.3813], ["N", 0.6667, 0.1667, 0.3813], ["N", 0.8333, 0.5, 0.3813], ["N", 0.0, 0.8333, 0.3813], ["N", 1.0, 0.3333, 0.3813], ["H", 0.3333, 1.0, 0.3585], ["H", 0.1667, 0.1667, 0.3585], ["H", 0.3333, 0.5, 0.3585], ["H", 0.5, 0.8333, 0.3585], ["H", 0.6667, 0.6667, 0.3585], ["H", 0.6667, 0.1667, 0.3585], ["H", 0.8333, 0.5, 0.3585], ["H", 0.0, 0.8333, 0.3585], ["H", 1.0, 0.3333, 0.3585], ["Ga", 0.9923, 0.493, 0.9997], ["Ga", 0.1631, 0.8324, 0.0001], ["Ga", 0.9969, 0.9944, 0.9999], ["Ga", 0.1654, 0.3308, 0.9992], ["Ga", 0.3229, 0.6605, 0.9976], ["Ga", 0.3333, 0.1668, 0.0013], ["Ga", 0.4952, 0.4977, 0.0019], ["Ga", 0.6575, 0.823, 0.0009], ["Ga", 0.4931, 0.9927, 0.9993], ["Ga", 0.6628, 0.3296, 0.0028], ["Ga", 0.8307, 0.6616, 0.0018], ["Ga", 0.831, 0.1622, 0.0017], ["N", 0.1583, 0.6624, 0.0133], ["N", 0.3314, 0.9977, 0.0144], ["N", 0.1645, 0.1635, 0.0142], ["N", 0.3265, 0.4976, 0.0148], ["N", 0.4911, 0.8266, 0.014], ["N", 0.4983, 0.3316, 0.016], ["N", 0.6649, 0.6634, 0.0154], ["N", 0.8266, 0.9936, 0.0139], ["N", 0.6621, 0.1597, 0.0138], ["N", 0.83, 0.4939, 0.0154], ["N", 0.998, 0.8307, 0.0155], ["N", 0.9963, 0.329, 0.0142], ["Ga", 0.1661, 0.6663, 0.0575], ["Ga", 0.3332, 0.9996, 0.0581], ["Ga", 0.1664, 0.1666, 0.0579], ["Ga", 0.332, 0.5, 0.058], ["Ga", 0.4983, 0.8321, 0.0578], ["Ga", 0.4996, 0.3333, 0.059], ["Ga", 0.6667, 0.6665, 0.0587], ["Ga", 0.8327, 0.9988, 0.0581], ["Ga", 0.6658, 0.1651, 0.0583], ["Ga", 0.8338, 0.4997, 0.0587], ["Ga", 0.0004, 0.8335, 0.0585], ["Ga", 0.0003, 0.3333, 0.0581], ["N", 0.0, 0.5, 0.0725], ["N", 0.1667, 0.8333, 0.0725], ["N", 0.0, 0.0, 0.0725], ["N", 0.1667, 0.3333, 0.0725], ["N", 0.3333, 0.6667, 0.0725], ["N", 0.3333, 0.1667, 0.0725], ["N", 0.5, 0.5, 0.0725], ["N", 0.6667, 0.8333, 0.0725], ["N", 0.5, 0.0, 0.0725], ["N", 0.6667, 0.3333, 0.0725], ["N", 0.8333, 0.6667, 0.0725], ["N", 0.8333, 0.1667, 0.0725], ["Ga", 0.0, 0.5, 0.1163], ["Ga", 0.1667, 0.8333, 0.1163], ["Ga", 0.0, 0.0, 0.1163], ["Ga", 0.1667, 0.3333, 0.1163], ["Ga", 0.3333, 0.6667, 0.1163], ["Ga", 0.3333, 0.1667, 0.1163], ["Ga", 0.5, 0.5, 0.1163], ["Ga", 0.6667, 0.8333, 0.1163], ["Ga", 0.5, 0.0, 0.1163], ["Ga", 0.6667, 0.3333, 0.1163], ["Ga", 0.8333, 0.6667, 0.1163], ["Ga", 0.8333, 0.1667, 0.1163], ["N", 0.1667, 0.6667, 0.1307], ["N", 0.3333, 1.0, 0.1307], ["N", 0.1667, 0.1667, 0.1307], ["N", 0.3333, 0.5, 0.1307], ["N", 0.5, 0.8333, 0.1307], ["N", 0.5, 0.3333, 0.1307], ["N", 0.6667, 0.6667, 0.1307], ["N", 0.8333, 1.0, 0.1307], ["N", 0.6667, 0.1667, 0.1307], ["N", 0.8333, 0.5, 0.1307], ["N", 0.0, 0.8333, 0.1307], ["N", 1.0, 0.3333, 0.1307], ["Ga", 0.1667, 0.6667, 0.1745], ["Ga", 0.3333, 1.0, 0.1745], ["Ga", 0.1667, 0.1667, 0.1745], ["Ga", 0.3333, 0.5, 0.1745], ["Ga", 0.5, 0.8333, 0.1745], ["Ga", 0.5, 0.3333, 0.1745], ["Ga", 0.6667, 0.6667, 0.1745], ["Ga", 0.8333, 1.0, 0.1745], ["Ga", 0.6667, 0.1667, 0.1745], ["Ga", 0.8333, 0.5, 0.1745], ["Ga", 0.0, 0.8333, 0.1745], ["Ga", 1.0, 0.3333, 0.1745], ["N", 0.0, 0.5, 0.1888], ["N", 0.1667, 0.8333, 0.1888], ["N", 0.0, 0.0, 0.1888], ["N", 0.1667, 0.3333, 0.1888], ["N", 0.3333, 0.6667, 0.1888], ["N", 0.3333, 0.1667, 0.1888], ["N", 0.5, 0.5, 0.1888], ["N", 0.6667, 0.8333, 0.1888], ["N", 0.5, 0.0, 0.1888], ["N", 0.6667, 0.3333, 0.1888], ["N", 0.8333, 0.6667, 0.1888], ["N", 0.8333, 0.1667, 0.1888], ["Ga", 0.0, 0.5, 0.2326], ["Ga", 0.1667, 0.8333, 0.2326], ["Ga", 0.0, 0.0, 0.2326], ["Ga", 0.1667, 0.3333, 0.2326], ["Ga", 0.3333, 0.6667, 0.2326], ["Ga", 0.3333, 0.1667, 0.2326], ["Ga", 0.5, 0.5, 0.2326], ["Ga", 0.6667, 0.8333, 0.2326], ["Ga", 0.5, 0.0, 0.2326], ["Ga", 0.6667, 0.3333, 0.2326], ["Ga", 0.8333, 0.6667, 0.2326], ["Ga", 0.8333, 0.1667, 0.2326], ["N", 0.1667, 0.6667, 0.247], ["N", 0.3333, 1.0, 0.247], ["N", 0.1667, 0.1667, 0.247], ["N", 0.3333, 0.5, 0.247], ["N", 0.5, 0.8333, 0.247], ["N", 0.5, 0.3333, 0.247], ["N", 0.6667, 0.6667, 0.247], ["N", 0.8333, 1.0, 0.247], ["N", 0.6667, 0.1667, 0.247], ["N", 0.8333, 0.5, 0.247], ["N", 0.0, 0.8333, 0.247], ["N", 1.0, 0.3333, 0.247], ["H", 0.3333, 1.0, 0.2698], ["H", 0.1667, 0.1667, 0.2698], ["H", 0.3333, 0.5, 0.2698], ["H", 0.5, 0.8333, 0.2698], ["H", 0.6667, 0.6667, 0.2698], ["H", 0.6667, 0.1667, 0.2698], ["H", 0.8333, 0.5, 0.2698], ["H", 0.0, 0.8333, 0.2698], ["H", 1.0, 0.3333, 0.2698], ["Hf", 0.6423, 0.6742, 0.8713], ["O", 0.4972, 0.3232, 0.8473], ["O", 0.3387, 0.9051, 0.8931], ["N", 0.3583, 0.7053, 0.671], ["Hf", 0.0349, 0.1721, 0.7551], ["Hf", 0.5671, 0.7918, 0.8135], ["O", 0.2278, 0.3373, 0.8487], ["O", 0.4899, 0.9882, 0.9565], ["Hf", 0.8556, 0.8077, 0.7612], ["N", 0.5132, 0.5106, 0.6733], ["N", 0.6888, 0.876, 0.8518], ["O", 0.6982, 0.8405, 0.7782], ["O", 0.1865, 0.7225, 0.7236], ["N", 0.853, 0.9887, 0.7327], ["Hf", 0.0768, 0.3799, 0.8681], ["O", 0.3259, 0.8279, 0.7764], ["O", 0.7166, 0.6029, 0.7813], ["O", 0.0079, 0.9954, 0.6695], ["N", 0.8453, 0.6763, 0.6732], ["Hf", 0.6538, 0.9721, 0.934], ["O", 0.1353, 0.3054, 0.9587], ["O", 0.7059, 0.4097, 0.9065], ["N", 0.0135, 0.8476, 0.7258], ["O", 0.8243, 0.9961, 0.9089], ["O", 0.7608, 0.3658, 0.8474], ["O", 0.296, 0.0543, 0.7821], ["N", 0.5122, 0.3692, 0.7301], ["Hf", 0.6781, 0.513, 0.6972], ["N", 0.5192, 0.0261, 0.6703], ["Hf", 0.7061, 0.0199, 0.7534], ["Hf", 0.3345, 0.0182, 0.9324], ["O", 0.5384, 0.8044, 0.9052], ["O", 0.4121, 0.6265, 0.7814], ["N", 0.2957, 0.641, 0.9554], ["Hf", 0.7959, 0.3099, 0.9313], ["O", 0.1033, 0.5667, 0.7732], ["O", 0.1891, 0.3538, 0.669], ["Hf", 0.8937, 0.029, 0.8658], ["O", 0.612, 0.9984, 0.7955], ["N", 0.416, 0.2083, 0.9027], ["O", 0.2174, 0.5189, 0.8976], ["O", 0.6662, 0.3284, 0.9605], ["O", 0.4852, 0.6081, 0.8379], ["Hf", 0.3651, 0.8704, 0.6934], ["Hf", 0.1289, 0.5803, 0.9282], ["Hf", 0.5129, 0.6935, 0.6923], ["O", 0.0583, 0.2081, 0.8924], ["N", 0.0167, 0.5192, 0.6701], ["Hf", 0.2992, 0.4564, 0.8113], ["O", 0.2636, 0.9561, 0.8367], ["O", 0.6051, 0.1272, 0.7337], ["O", 0.8247, 0.7196, 0.8994], ["N", 0.4892, 0.4962, 0.9606], ["O", 0.8481, 0.1972, 0.6657], ["O", 0.8985, 0.1991, 0.8444], ["Hf", 0.5118, 0.9191, 0.8713], ["O", 0.8599, 0.2646, 0.7172], ["Hf", 0.4619, 0.1798, 0.7496], ["Hf", 0.0239, 0.3593, 0.687], ["Hf", 0.336, 0.3495, 0.6978], ["N", 0.0276, 0.7839, 0.7904], ["Hf", 0.9726, 0.8123, 0.9363], ["O", 0.0477, 0.6961, 0.9082], ["O", 0.4693, 0.8093, 0.7262], ["O", 0.1058, 0.4376, 0.7294], ["N", 0.8587, 0.2052, 0.7741], ["O", 0.4145, 0.8204, 0.8334], ["O", 0.1325, 0.5013, 0.8299], ["N", 0.1782, 0.1906, 0.7235], ["N", 0.6906, 0.6809, 0.725], ["Hf", 0.1693, 0.0298, 0.6986], ["Hf", 0.1829, 0.8634, 0.7538], ["O", 0.5732, 0.2179, 0.7917], ["Hf", 0.5363, 0.5399, 0.7564], ["Hf", 0.6488, 0.4447, 0.8142], ["Hf", 0.2854, 0.6349, 0.7472], ["O", 0.3723, 0.1818, 0.96], ["O", 0.9705, 0.4589, 0.957], ["Hf", 0.6834, 0.187, 0.6891], ["O", 0.3795, 0.5302, 0.7261], ["N", 0.6486, 0.125, 0.906], ["Hf", 0.8568, 0.5674, 0.8791], ["O", 0.1719, 0.3226, 0.7829], ["O", 0.1718, 0.8582, 0.9581], ["Hf", 0.4538, 0.6264, 0.9354], ["N", 0.9818, 0.9798, 0.9581], ["O", 0.6166, 0.8009, 0.9594], ["N", 0.0243, 0.956, 0.8526], ["N", 0.5705, 0.091, 0.8447], ["Hf", 0.0262, 0.6046, 0.81], ["O", 0.3204, 0.1877, 0.6711], ["O", 0.1482, 0.9742, 0.9104], ["Hf", 0.7546, 0.2118, 0.8151], ["Hf", 0.3711, 0.3334, 0.8765], ["Hf", 0.839, 0.8591, 0.6955], ["Hf", 0.4246, 0.9922, 0.8082], ["Hf", 0.1448, 0.8696, 0.8739], ["O", 0.1775, 0.85, 0.6717], ["Hf", 0.1104, 0.9723, 0.8118], ["O", 0.8615, 0.5177, 0.725], ["O", 0.8442, 0.4395, 0.7951], ["O", 0.8553, 0.6574, 0.9618], ["Hf", 0.0063, 0.6681, 0.695], ["O", 0.6735, 0.3473, 0.6713], ["O", 0.9452, 0.4157, 0.8976], ["Hf", 0.5902, 0.2342, 0.8755], ["O", 0.9999, 0.0151, 0.7825], ["O", 0.0329, 0.6742, 0.8523], ["N", 0.6821, 0.843, 0.6708], ["N", 0.4942, 0.5077, 0.8998], ["Hf", 0.0021, 0.1442, 0.9361], ["N", 0.7349, 0.5913, 0.8471], ["O", 0.8257, 0.155, 0.9558], ["Hf", 0.9231, 0.4039, 0.7518], ["N", 0.3214, 0.0136, 0.7236], ["O", 0.4601, 0.4163, 0.7949], ["Hf", 0.5256, 0.3666, 0.9368]]}, "structure_after_r2scan": {"lattice_angstrom": [[9.567, 5.524, 0.0], [-9.567, 5.524, 0.0], [0.0, 0.0, 44.655]], "sites_fractional": [["Ga", 0.0048, 0.5073, 0.628], ["Ga", 0.1702, 0.8374, 0.628], ["Ga", 0.0023, 0.0025, 0.6276], ["Ga", 0.1759, 0.3404, 0.6262], ["Ga", 0.3378, 0.6742, 0.6292], ["Ga", 0.3364, 0.1714, 0.629], ["Ga", 0.5057, 0.5065, 0.6297], ["Ga", 0.6689, 0.8382, 0.6288], ["Ga", 0.5054, 0.0036, 0.6281], ["Ga", 0.6701, 0.339, 0.6272], ["Ga", 0.8356, 0.6708, 0.63], ["Ga", 0.8376, 0.1707, 0.6245], ["N", 0.171, 0.6729, 0.6135], ["N", 0.3363, 0.0053, 0.6146], ["N", 0.1695, 0.1697, 0.614], ["N", 0.3405, 0.5074, 0.6139], ["N", 0.5047, 0.8389, 0.6129], ["N", 0.5019, 0.337, 0.6146], ["N", 0.671, 0.6707, 0.614], ["N", 0.8374, 0.0032, 0.6133], ["N", 0.6702, 0.1731, 0.613], ["N", 0.836, 0.5046, 0.614], ["N", 0.0029, 0.8357, 0.6142], ["N", 0.0076, 0.3401, 0.6134], ["Ga", 0.1679, 0.6678, 0.5702], ["Ga", 0.3337, 0.0006, 0.5706], ["Ga", 0.167, 0.1668, 0.5701], ["Ga", 0.3353, 0.5021, 0.5704], ["Ga", 0.5007, 0.8338, 0.5702], ["Ga", 0.5, 0.3342, 0.5705], ["Ga", 0.6673, 0.6671, 0.5707], ["Ga", 0.8333, 0.9992, 0.5699], ["Ga", 0.6662, 0.1673, 0.5696], ["Ga", 0.8338, 0.5012, 0.5704], ["Ga", 1.0, 0.8328, 0.5704], ["Ga", 0.0016, 0.3351, 0.5698], ["N", 0.0, 0.5, 0.5558], ["N", 0.1667, 0.8333, 0.5558], ["N", 0.0, 0.0, 0.5558], ["N", 0.1667, 0.3333, 0.5558], ["N", 0.3333, 0.6667, 0.5558], ["N", 0.3333, 0.1667, 0.5558], ["N", 0.5, 0.5, 0.5558], ["N", 0.6667, 0.8333, 0.5558], ["N", 0.5, 0.0, 0.5558], ["N", 0.6667, 0.3333, 0.5558], ["N", 0.8333, 0.6667, 0.5558], ["N", 0.8333, 0.1667, 0.5558], ["Ga", 0.0, 0.5, 0.512], ["Ga", 0.1667, 0.8333, 0.512], ["Ga", 0.0, 0.0, 0.512], ["Ga", 0.1667, 0.3333, 0.512], ["Ga", 0.3333, 0.6667, 0.512], ["Ga", 0.3333, 0.1667, 0.512], ["Ga", 0.5, 0.5, 0.512], ["Ga", 0.6667, 0.8333, 0.512], ["Ga", 0.5, 0.0, 0.512], ["Ga", 0.6667, 0.3333, 0.512], ["Ga", 0.8333, 0.6667, 0.512], ["Ga", 0.8333, 0.1667, 0.512], ["N", 0.1667, 0.6667, 0.4977], ["N", 0.3333, 1.0, 0.4977], ["N", 0.1667, 0.1667, 0.4977], ["N", 0.3333, 0.5, 0.4977], ["N", 0.5, 0.8333, 0.4977], ["N", 0.5, 0.3333, 0.4977], ["N", 0.6667, 0.6667, 0.4977], ["N", 0.8333, 1.0, 0.4977], ["N", 0.6667, 0.1667, 0.4977], ["N", 0.8333, 0.5, 0.4977], ["N", 0.0, 0.8333, 0.4977], ["N", 1.0, 0.3333, 0.4977], ["Ga", 0.1667, 0.6667, 0.4538], ["Ga", 0.3333, 1.0, 0.4538], ["Ga", 0.1667, 0.1667, 0.4538], ["Ga", 0.3333, 0.5, 0.4538], ["Ga", 0.5, 0.8333, 0.4538], ["Ga", 0.5, 0.3333, 0.4538], ["Ga", 0.6667, 0.6667, 0.4538], ["Ga", 0.8333, 1.0, 0.4538], ["Ga", 0.6667, 0.1667, 0.4538], ["Ga", 0.8333, 0.5, 0.4538], ["Ga", 0.0, 0.8333, 0.4538], ["Ga", 1.0, 0.3333, 0.4538], ["N", 0.0, 0.5, 0.4395], ["N", 0.1667, 0.8333, 0.4395], ["N", 0.0, 0.0, 0.4395], ["N", 0.1667, 0.3333, 0.4395], ["N", 0.3333, 0.6667, 0.4395], ["N", 0.3333, 0.1667, 0.4395], ["N", 0.5, 0.5, 0.4395], ["N", 0.6667, 0.8333, 0.4395], ["N", 0.5, 0.0, 0.4395], ["N", 0.6667, 0.3333, 0.4395], ["N", 0.8333, 0.6667, 0.4395], ["N", 0.8333, 0.1667, 0.4395], ["Ga", 0.0, 0.5, 0.3957], ["Ga", 0.1667, 0.8333, 0.3957], ["Ga", 0.0, 0.0, 0.3957], ["Ga", 0.1667, 0.3333, 0.3957], ["Ga", 0.3333, 0.6667, 0.3957], ["Ga", 0.3333, 0.1667, 0.3957], ["Ga", 0.5, 0.5, 0.3957], ["Ga", 0.6667, 0.8333, 0.3957], ["Ga", 0.5, 0.0, 0.3957], ["Ga", 0.6667, 0.3333, 0.3957], ["Ga", 0.8333, 0.6667, 0.3957], ["Ga", 0.8333, 0.1667, 0.3957], ["N", 0.1667, 0.6667, 0.3813], ["N", 0.3333, 1.0, 0.3813], ["N", 0.1667, 0.1667, 0.3813], ["N", 0.3333, 0.5, 0.3813], ["N", 0.5, 0.8333, 0.3813], ["N", 0.5, 0.3333, 0.3813], ["N", 0.6667, 0.6667, 0.3813], ["N", 0.8333, 1.0, 0.3813], ["N", 0.6667, 0.1667, 0.3813], ["N", 0.8333, 0.5, 0.3813], ["N", 0.0, 0.8333, 0.3813], ["N", 1.0, 0.3333, 0.3813], ["H", 0.3333, 1.0, 0.3585], ["H", 0.1667, 0.1667, 0.3585], ["H", 0.3333, 0.5, 0.3585], ["H", 0.5, 0.8333, 0.3585], ["H", 0.6667, 0.6667, 0.3585], ["H", 0.6667, 0.1667, 0.3585], ["H", 0.8333, 0.5, 0.3585], ["H", 0.0, 0.8333, 0.3585], ["H", 1.0, 0.3333, 0.3585], ["Ga", 0.993, 0.4925, 0.9995], ["Ga", 0.1632, 0.8317, 1.0], ["Ga", 0.9971, 0.9937, 0.9996], ["Ga", 0.1652, 0.3301, 0.999], ["Ga", 0.3235, 0.6597, 0.9973], ["Ga", 0.3338, 0.1659, 0.0012], ["Ga", 0.4956, 0.4972, 0.0017], ["Ga", 0.6577, 0.8224, 0.0008], ["Ga", 0.4935, 0.9919, 0.9991], ["Ga", 0.6635, 0.329, 0.0027], ["Ga", 0.831, 0.6612, 0.0018], ["Ga", 0.8313, 0.1617, 0.0013], ["N", 0.1588, 0.6617, 0.0132], ["N", 0.3317, 0.9969, 0.0143], ["N", 0.1651, 0.1631, 0.0141], ["N", 0.3267, 0.4968, 0.0147], ["N", 0.4915, 0.8261, 0.014], ["N", 0.4989, 0.331, 0.0159], ["N", 0.6653, 0.663, 0.0154], ["N", 0.827, 0.9934, 0.0138], ["N", 0.6627, 0.1592, 0.0138], ["N", 0.8308, 0.4937, 0.0154], ["N", 0.9983, 0.8302, 0.0154], ["N", 0.9965, 0.3285, 0.0141], ["Ga", 0.166, 0.6661, 0.0574], ["Ga", 0.3332, 0.9995, 0.058], ["Ga", 0.1665, 0.1666, 0.0578], ["Ga", 0.3319, 0.4999, 0.0579], ["Ga", 0.4981, 0.832, 0.0577], ["Ga", 0.4997, 0.3333, 0.0589], ["Ga", 0.6667, 0.6665, 0.0586], ["Ga", 0.8326, 0.9988, 0.0579], ["Ga", 0.6658, 0.165, 0.0581], ["Ga", 0.8339, 0.4997, 0.0586], ["Ga", 0.0004, 0.8335, 0.0584], ["Ga", 0.0003, 0.3333, 0.058], ["N", 0.0, 0.5, 0.0725], ["N", 0.1667, 0.8333, 0.0725], ["N", 0.0, 0.0, 0.0725], ["N", 0.1667, 0.3333, 0.0725], ["N", 0.3333, 0.6667, 0.0725], ["N", 0.3333, 0.1667, 0.0725], ["N", 0.5, 0.5, 0.0725], ["N", 0.6667, 0.8333, 0.0725], ["N", 0.5, 0.0, 0.0725], ["N", 0.6667, 0.3333, 0.0725], ["N", 0.8333, 0.6667, 0.0725], ["N", 0.8333, 0.1667, 0.0725], ["Ga", 0.0, 0.5, 0.1163], ["Ga", 0.1667, 0.8333, 0.1163], ["Ga", 0.0, 0.0, 0.1163], ["Ga", 0.1667, 0.3333, 0.1163], ["Ga", 0.3333, 0.6667, 0.1163], ["Ga", 0.3333, 0.1667, 0.1163], ["Ga", 0.5, 0.5, 0.1163], ["Ga", 0.6667, 0.8333, 0.1163], ["Ga", 0.5, 0.0, 0.1163], ["Ga", 0.6667, 0.3333, 0.1163], ["Ga", 0.8333, 0.6667, 0.1163], ["Ga", 0.8333, 0.1667, 0.1163], ["N", 0.1667, 0.6667, 0.1307], ["N", 0.3333, 1.0, 0.1307], ["N", 0.1667, 0.1667, 0.1307], ["N", 0.3333, 0.5, 0.1307], ["N", 0.5, 0.8333, 0.1307], ["N", 0.5, 0.3333, 0.1307], ["N", 0.6667, 0.6667, 0.1307], ["N", 0.8333, 1.0, 0.1307], ["N", 0.6667, 0.1667, 0.1307], ["N", 0.8333, 0.5, 0.1307], ["N", 0.0, 0.8333, 0.1307], ["N", 1.0, 0.3333, 0.1307], ["Ga", 0.1667, 0.6667, 0.1745], ["Ga", 0.3333, 1.0, 0.1745], ["Ga", 0.1667, 0.1667, 0.1745], ["Ga", 0.3333, 0.5, 0.1745], ["Ga", 0.5, 0.8333, 0.1745], ["Ga", 0.5, 0.3333, 0.1745], ["Ga", 0.6667, 0.6667, 0.1745], ["Ga", 0.8333, 1.0, 0.1745], ["Ga", 0.6667, 0.1667, 0.1745], ["Ga", 0.8333, 0.5, 0.1745], ["Ga", 0.0, 0.8333, 0.1745], ["Ga", 1.0, 0.3333, 0.1745], ["N", 0.0, 0.5, 0.1888], ["N", 0.1667, 0.8333, 0.1888], ["N", 0.0, 0.0, 0.1888], ["N", 0.1667, 0.3333, 0.1888], ["N", 0.3333, 0.6667, 0.1888], ["N", 0.3333, 0.1667, 0.1888], ["N", 0.5, 0.5, 0.1888], ["N", 0.6667, 0.8333, 0.1888], ["N", 0.5, 0.0, 0.1888], ["N", 0.6667, 0.3333, 0.1888], ["N", 0.8333, 0.6667, 0.1888], ["N", 0.8333, 0.1667, 0.1888], ["Ga", 0.0, 0.5, 0.2326], ["Ga", 0.1667, 0.8333, 0.2326], ["Ga", 0.0, 0.0, 0.2326], ["Ga", 0.1667, 0.3333, 0.2326], ["Ga", 0.3333, 0.6667, 0.2326], ["Ga", 0.3333, 0.1667, 0.2326], ["Ga", 0.5, 0.5, 0.2326], ["Ga", 0.6667, 0.8333, 0.2326], ["Ga", 0.5, 0.0, 0.2326], ["Ga", 0.6667, 0.3333, 0.2326], ["Ga", 0.8333, 0.6667, 0.2326], ["Ga", 0.8333, 0.1667, 0.2326], ["N", 0.1667, 0.6667, 0.247], ["N", 0.3333, 1.0, 0.247], ["N", 0.1667, 0.1667, 0.247], ["N", 0.3333, 0.5, 0.247], ["N", 0.5, 0.8333, 0.247], ["N", 0.5, 0.3333, 0.247], ["N", 0.6667, 0.6667, 0.247], ["N", 0.8333, 1.0, 0.247], ["N", 0.6667, 0.1667, 0.247], ["N", 0.8333, 0.5, 0.247], ["N", 0.0, 0.8333, 0.247], ["N", 1.0, 0.3333, 0.247], ["H", 0.3333, 1.0, 0.2698], ["H", 0.1667, 0.1667, 0.2698], ["H", 0.3333, 0.5, 0.2698], ["H", 0.5, 0.8333, 0.2698], ["H", 0.6667, 0.6667, 0.2698], ["H", 0.6667, 0.1667, 0.2698], ["H", 0.8333, 0.5, 0.2698], ["H", 0.0, 0.8333, 0.2698], ["H", 1.0, 0.3333, 0.2698], ["Hf", 0.6419, 0.6723, 0.8712], ["O", 0.493, 0.3212, 0.8479], ["O", 0.3402, 0.9052, 0.8929], ["N", 0.3558, 0.7003, 0.6706], ["Hf", 0.0352, 0.1692, 0.755], ["Hf", 0.5684, 0.7904, 0.8131], ["O", 0.2289, 0.3347, 0.848], ["O", 0.4895, 0.9856, 0.9566], ["Hf", 0.8554, 0.8, 0.7617], ["N", 0.5102, 0.505, 0.6729], ["N", 0.6899, 0.8743, 0.8515], ["O", 0.7, 0.8386, 0.7779], ["O", 0.1852, 0.7163, 0.7232], ["N", 0.853, 0.9879, 0.7322], ["Hf", 0.0781, 0.3762, 0.8677], ["O", 0.3266, 0.8237, 0.7764], ["O", 0.7147, 0.5971, 0.7812], ["O", 0.0043, 0.9884, 0.6694], ["N", 0.8435, 0.6706, 0.6731], ["Hf", 0.6542, 0.9704, 0.9339], ["O", 0.1331, 0.303, 0.9586], ["O", 0.707, 0.4067, 0.9065], ["N", 0.0118, 0.8412, 0.7259], ["O", 0.8263, 0.9964, 0.9086], ["O", 0.7585, 0.3637, 0.8473], ["O", 0.2934, 0.0482, 0.7819], ["N", 0.5099, 0.3639, 0.7294], ["Hf", 0.6755, 0.5081, 0.6967], ["N", 0.5175, 0.0218, 0.6699], ["Hf", 0.707, 0.0183, 0.7538], ["Hf", 0.3337, 0.0152, 0.9323], ["O", 0.5402, 0.8033, 0.9051], ["O", 0.4129, 0.6231, 0.781], ["N", 0.2954, 0.6387, 0.9552], ["Hf", 0.7964, 0.3081, 0.9311], ["O", 0.1018, 0.567, 0.7727], ["O", 0.1858, 0.3497, 0.6689], ["Hf", 0.8952, 0.0272, 0.8656], ["O", 0.6124, 0.9956, 0.7956], ["N", 0.4151, 0.2061, 0.9033], ["O", 0.22, 0.5165, 0.8972], ["O", 0.6671, 0.3268, 0.9607], ["O", 0.4887, 0.6063, 0.8373], ["Hf", 0.3634, 0.8664, 0.6934], ["Hf", 0.129, 0.576, 0.9277], ["Hf", 0.5087, 0.6871, 0.6921], ["O", 0.0652, 0.2067, 0.892], ["N", 0.0139, 0.5132, 0.6702], ["Hf", 0.2997, 0.454, 0.8112], ["O", 0.2625, 0.9521, 0.8365], ["O", 0.5992, 0.1198, 0.7334], ["O", 0.8257, 0.7177, 0.8988], ["N", 0.4892, 0.4953, 0.9605], ["O", 0.8438, 0.1928, 0.6656], ["O", 0.899, 0.1978, 0.8445], ["Hf", 0.5136, 0.9179, 0.8712], ["O", 0.8549, 0.2614, 0.7174], ["Hf", 0.458, 0.1748, 0.7497], ["Hf", 0.0199, 0.3531, 0.6873], ["Hf", 0.3327, 0.3436, 0.6979], ["N", 0.0249, 0.7791, 0.7905], ["Hf", 0.9713, 0.809, 0.936], ["O", 0.0471, 0.6921, 0.9083], ["O", 0.463, 0.8005, 0.7255], ["O", 0.1017, 0.4309, 0.7293], ["N", 0.8583, 0.2019, 0.7742], ["O", 0.4165, 0.8187, 0.8334], ["O", 0.1332, 0.498, 0.8295], ["N", 0.1767, 0.185, 0.723], ["N", 0.687, 0.6761, 0.7249], ["Hf", 0.1663, 0.0238, 0.6987], ["Hf", 0.1814, 0.856, 0.7538], ["O", 0.5715, 0.2135, 0.7915], ["Hf", 0.5342, 0.5342, 0.7562], ["Hf", 0.6452, 0.4406, 0.8144], ["Hf", 0.2843, 0.6292, 0.7473], ["O", 0.3737, 0.1793, 0.9602], ["O", 0.9707, 0.458, 0.957], ["Hf", 0.6794, 0.1828, 0.6893], ["O", 0.3766, 0.5231, 0.7258], ["N", 0.6495, 0.1227, 0.9058], ["Hf", 0.8555, 0.5637, 0.8786], ["O", 0.1741, 0.3239, 0.7819], ["O", 0.1703, 0.8547, 0.9582], ["Hf", 0.4543, 0.6246, 0.9349], ["N", 0.9828, 0.9782, 0.9579], ["O", 0.6173, 0.8, 0.9595], ["N", 0.0251, 0.9535, 0.8527], ["N", 0.5694, 0.0894, 0.8446], ["Hf", 0.0248, 0.5993, 0.81], ["O", 0.3162, 0.1817, 0.6709], ["O", 0.1479, 0.9701, 0.9104], ["Hf", 0.7538, 0.2092, 0.8152], ["Hf", 0.3664, 0.3294, 0.8776], ["Hf", 0.8355, 0.8557, 0.6958], ["Hf", 0.4234, 0.9892, 0.8082], ["Hf", 0.1446, 0.8662, 0.8738], ["O", 0.176, 0.8444, 0.6713], ["Hf", 0.1099, 0.9688, 0.8116], ["O", 0.859, 0.5135, 0.7249], ["O", 0.8439, 0.434, 0.7952], ["O", 0.8525, 0.6572, 0.9618], ["Hf", 0.0041, 0.6629, 0.6953], ["O", 0.67, 0.3418, 0.6708], ["O", 0.9466, 0.4101, 0.8975], ["Hf", 0.5888, 0.2327, 0.8755], ["O", 0.0006, 0.0115, 0.7821], ["O", 0.0325, 0.6704, 0.8522], ["N", 0.6789, 0.8364, 0.6706], ["N", 0.4956, 0.5052, 0.9], ["Hf", 0.0028, 0.1414, 0.9357], ["N", 0.7345, 0.5885, 0.847], ["O", 0.8254, 0.1522, 0.9559], ["Hf", 0.9213, 0.4002, 0.7519], ["N", 0.3182, 0.0066, 0.7236], ["O", 0.4579, 0.4099, 0.7945], ["Hf", 0.5268, 0.3648, 0.9371]]}, "definitions": "The barrier for holes is the channel's valence edge less the insulator's, and that for electrons is the insulator's conduction edge less the channel's. By our own rule, the glass's valence edge passes over one filled level for every 20 anions, which in oxides usually puts it 0.2 to 0.7 eV under the highest, and with nitrogen can put it further. Its conduction edge passes over up to as many empty levels that are spread over fewer than ten atoms.", "notes_on_the_results": {"known_limit": "Against 12 measured cases on GaN and SiC, ten of this method's conduction edges were within about 0.8 eV, as often high as low. MgO's was about 3 eV too low, and that of an oxide of Al and Ti 1.5 eV too high. So a change in the barrier for electrons between insulators was no better than predicting none. "}, "run_times": ["r²SCAN and HSE06 on the channel's crystal (4 atoms): 11 s on 16 vCPUs (Intel Xeon).", "melt, quench and vibrations of the glass with PET-MAD, 6 runs (104 atoms): 945 to 2,884 s each on 4 vCPUs (AMD EPYC, Intel Xeon).", "r²SCAN relaxation of the glass in the DFT code, 6 runs (104 atoms): 218 to 362 s each on 16 vCPUs (AMD EPYC, Intel Xeon).", "levels of the glass in the DFT code, once with HSE06 and twice with dielectric-dependent PBE0, 6 runs (104 atoms): 527 to 971 s each on 16 vCPUs (AMD EPYC, Intel Xeon).", "melt and quench of the insulator on the channel with PET-MAD, 10 runs (285 atoms): 756 to 2,100 s each on 16 vCPUs (AMD EPYC, Intel Xeon).", "r²SCAN relaxation of the stack in the DFT code, 10 runs (375 atoms): 430 to 848 s each on 16 vCPUs (AMD EPYC, Intel Xeon)."]}